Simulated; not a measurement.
{"property": "core-level binding energies and their shifts (XPS)", "surface": "bare β-Ga₂O₃(010)", "species": "aniline (aniline), adsorbed whole. Its N is bonded to 1 Ga of the surface. It donates 1 hydrogen bond.", "structure_from": "r²SCAN+rVV10 in our DFT code relaxed it, after a search with a learned potential. It's the lowest structure found in which the adsorbate stays whole, and its reactions, which may lead lower, weren't searched for. In that functional it lies at -2.31 eV from the clean slab and the free adsorbate.", "series": ["Core levels after adsorption of aniline on bare oxides, changing the oxide", "Core levels after adsorption of aniline on β-Ga₂O₃(010), changing how the surface is ended"], "slab": "The slab was cut from the bulk crystal, with 6 planes, of which the lowest 2 are held. Its back is bare and relaxed. Here its cell has 48 Ga, 72 O, N, 6 C and 7 H in all, on 1.37 nm², which makes 0.73 of the added species per nm². The clean face is metastable, as a rearranged form of a slab of 120 atoms lies about 1.2 eV lower in r²SCAN+rVV10.", "definition": "A binding energy is the energy that takes one electron out of that atom's core shell, with the other electrons relaxed and the nuclei held, as in the main line of an X-ray photoelectron spectrum (XPS). It counts from the clean face's vacuum level, with the substrate's own lines held where they are on the clean face, as spectra are aligned in practice. A measured spectrum counts from the sample's Fermi level, and so lies several eV lower, so it's the distances between the lines here, the substrate's included, that compare with one. A shift is this line less the other, so that a positive one is a higher binding energy. Its initial-state part is the change in the depth of the shell's Kohn–Sham level without a hole, and its final-state part is the rest, which is negative where the hole is better screened. Satellites, multiplets and vibrations are left out.", "method": "Plane-wave PAW DFT in VASP 6.6.1, in r²SCAN, HSE06 and PBEsol, all on that one structure, with a cutoff of 450 eV, real-space projectors, Gaussian smearing of 0.05 eV, the Γ point, and the Coulomb kernel cut off across the vacuum. The PAW files are Ga_d, O, N_GW, C and H. Each energy is the difference of two self-consistent total energies, with and without the hole (ΔSCF). The hole is spherical and has no spin, and the rest of the core is frozen. The runs have no spin. The electron leaves the slab. Our own classical correction turns the thin slab, with a hole in every cell, into a thick solid with one hole. It treats the hole as a charge in a layered dielectric (after Komsa and Pasquarello, Phys. Rev. Lett. 110, 095505, 2013), whose permittivity is the slab's own answer to a field in r²SCAN. With a hole the bands' fillings are held, with few or no empty bands, so VASP's warnings of too few bands and of their order are expected. The energy is minimised until a step gains under 3 meV, or for at most 16 steps (twice, if those still gain over 30), in PBEsol from the ground state's orbitals, and then in each other functional from the last one's. That aims at the state which grows out of the ground state, though where the hole pulls an empty level down, electrons can drift into it. Charges are Bader's, from critic2, and count the hole's own. They're only a rough guide to a shift, since a hole makes its atom's basin swell, and the border between two atoms of one element moves easily. So a species' gain of Bader electrons overstates what the hole draws from the slab, most of all where its atom is bonded to the surface. A bond here is a distance within about 0.4 Å of the sum of two covalent radii.", "scale": "The calculation gives only differences, so each functional is made to match one measured line of each element, which no shift depends on: N 1s at 405.52 eV in NH3 gas (as given by Jana and Herbert, 2023); C 1s at 290.84 eV in CH4 gas (as given by Wang and Chong, 2025); Ga 2p3/2 at 1116.4 eV from the Fermi level in gallium (as given by the X-Ray Data Booklet), with HSE06 made to match r²SCAN on GaMe3 gas instead; O 1s at 539.9 eV in H2O gas (as given by Ozaki et al., 2016). ", "known_errors": "Our lab check was on OH, water and small molecules on oxides, half of them on TiO₂. r²SCAN missed 14 measured shifts between two lines of one element in one sample by 0.30 eV on average, or 11% of their mean size (HSE06 by 0.31 eV and PBEsol by 0.29 eV), and by 1.1 at most, and had the right sign in 14 of the 14 of 0.2 eV or more. It missed 4 distances between lines of unlike elements by 0.34 eV on average, or 0.16% (HSE06 by 0.26 eV and PBEsol by 0.53 eV), and by 0.5 at most. That met our own marks. It had no case like this one, with such a species on this sort of substrate, so these values' errors may be larger. The scale of Ga is set in a metallic crystal, and carries over to other materials less well. On such scales r²SCAN's binding energies of gases were off from measurements by -0.1 to +0.1 eV for Sn, -1.2 to -0.3 eV for Ti, -1.1 to -0.3 eV for Cr, +0.3 to +0.4 eV for Fe and +0.2 to +0.9 eV for Co (at most 0.3%), and no other element was tested. A distance between such a line and another element's has that error too, and shifts between like compounds should be surer. On the molecules by which we chose the PAW files, r²SCAN's shifts differed on average from those of all-electron PySCF, whose whole core relaxes, by 0.04 eV for N (1%; 8 molecules; 0.02 eV in the final-state part alone), 0.05 eV for C (1%; 10 molecules; 0.03 eV in the final-state part alone), 0.04 eV for Ga (2%; 4 molecules; 0.29 eV in the final-state part alone) and 0.03 eV for O (2%; 8 molecules; 0.05 eV in the final-state part alone). In tests on a few insulators and semiconductors, a line moved by 0.03 eV on average and 0.16 at most with the holes twice as far apart, at the same coverage (21 holes, in PBEsol); by 0.03 eV on average and 0.10 at most with a thicker slab (9 holes, in PBEsol); by 0.01 eV on average and 0.08 at most with a finer k-mesh (15 holes, in PBEsol); by 0.03 eV on average and 0.13 at most with a cutoff of 600 eV and exact projectors (9 holes, in r²SCAN). Between our thin slabs of one compound, the distance of the substrate's own lines from each other varies by up to about 0.4 eV (0.7 in SrTiO₃). No shift of a surface species from a free molecule was checked against measurements, and such a one also has the error of the face's vacuum level. The lines are for this coverage, and include the field of the species in the other cells. In three PBEsol tests outside metals, a quarter of the coverage moved a line by 0.14 to 0.37 eV, or 14 to 27% of the species' change to the vacuum level. A line also depends on its structure: bonds 0.02 Å shorter moved one molecule's Hf 4f by 0.22 eV.", "substrate": {"about": "Its own lines are of a hole on one atom near the clean slab's middle, which is only 4 Å under its outermost atoms, moved by their initial-state shifts to the mean of that element's atoms there.", "binding_energy_eV": {"Ga 2p3/2": {"r²SCAN": 1123.11, "HSE06": 1123.21, "PBEsol": 1122.89}, "O 1s": {"r²SCAN": 536.34, "HSE06": 536.29, "PBEsol": 536.42}}, "standard_deviation_of_those_atoms'_levels_in_r²SCAN_eV": {"Ga": 0.11, "O": 0.21}, "electronic_permittivity_in_the_slab's_middle_in_r²SCAN": 4.0, "change_of_the_vacuum_level_from_the_clean_face's_in_r²SCAN_eV": -1.21}, "lines": [{"line": "N 1s", "atom": "N1", "which_is": "N in aniline, bonded to 2 H and C, and to Ga of the surface", "atoms_like_it_with_itself": 1, "bond_lengths_ang": {"H": [1.02, 1.07], "C": [1.45], "surface Ga": [2.02]}, "hydrogen_bonds": ["donated to O, 1.64 Å from the H"], "height_over_the_clean_face's_outermost_heavy_atom_ang": 1.5, "binding_energy_eV": {"r²SCAN": 406.16, "HSE06": 406.24, "PBEsol": 406.14}, "shifts": [{"from": "free aniline's N bonded to 2 H and C", "eV": {"r²SCAN": 0.88, "HSE06": 0.96, "PBEsol": 0.83}, "initial-state_part_in_r²SCAN_eV": 2.42, "final-state_part_in_r²SCAN_eV": -1.54}], "in_r²SCAN": {"bader_charge_without_and_with_the_hole_e": [-1.32, -1.27], "species'_gain_of_bader_electrons_with_the_hole": 0.27, "correction_for_the_hole's_images_already_included_eV": 2.43}}, {"line": "C 1s", "atom": "C2", "which_is": "C in aniline, bonded to 2 C and N", "atoms_like_it_with_itself": 1, "bond_lengths_ang": {"C": [1.39, 1.4], "N": [1.45]}, "height_over_the_clean_face's_outermost_heavy_atom_ang": 2.1, "binding_energy_eV": {"r²SCAN": 292.14, "HSE06": 292.26, "PBEsol": 292.15}, "shifts": [{"from": "free aniline's C bonded to N and 2 C", "eV": {"r²SCAN": 0.81, "HSE06": 0.85, "PBEsol": 0.75}, "initial-state_part_in_r²SCAN_eV": 2.18, "final-state_part_in_r²SCAN_eV": -1.37}], "in_r²SCAN": {"bader_charge_without_and_with_the_hole_e": [0.28, -0.87], "species'_gain_of_bader_electrons_with_the_hole": 0.21, "correction_for_the_hole's_images_already_included_eV": 2.56}}, {"line": "C 1s", "atom": "C3", "which_is": "C in aniline, bonded to H and 2 C", "atoms_like_it_with_itself": 5, "bond_lengths_ang": {"H": [1.08], "C": [1.39, 1.39]}, "height_over_the_clean_face's_outermost_heavy_atom_ang": 3.0, "binding_energy_eV": {"r²SCAN": 290.99, "HSE06": 291.09, "PBEsol": 291.02}, "shifts": [{"from": "free aniline's C bonded to H and 2 C (the one at 289.86 eV in r²SCAN, 1.39 and 1.40 Å from its heavy neighbours)", "eV": {"r²SCAN": 1.13, "HSE06": 1.17, "PBEsol": 1.06}, "initial-state_part_in_r²SCAN_eV": 2.16, "final-state_part_in_r²SCAN_eV": -1.03}], "in_r²SCAN": {"bader_charge_without_and_with_the_hole_e": [0.01, -1.22], "species'_gain_of_bader_electrons_with_the_hole": 0.19, "range_of_the_like_atoms'_initial-state_shifts_from_this_one_eV": [-0.09, 0.2], "correction_for_the_hole's_images_already_included_eV": 2.61}}, {"line": "Ga 2p3/2", "atom": "Ga4", "which_is": "surface Ga bonded to 3 O, and to N of the species", "atoms_like_it_with_itself": 1, "bond_lengths_ang": {"O": [1.76, 1.84, 1.86], "species N": [2.02]}, "height_over_the_clean_face's_outermost_heavy_atom_ang": -0.1, "binding_energy_eV": {"r²SCAN": 1122.97, "HSE06": 1123.06, "PBEsol": 1122.82}, "shifts": [{"from": "the substrate's own line", "eV": {"r²SCAN": -0.13, "HSE06": -0.16, "PBEsol": -0.08}, "initial-state_part_in_r²SCAN_eV": -0.08, "final-state_part_in_r²SCAN_eV": -0.05}], "in_r²SCAN": {"bader_charge_without_and_with_the_hole_e": [1.84, 2.23], "correction_for_the_hole's_images_already_included_eV": 2.24}}], "agreement_of_the_functionals": {"shifts_whose_sign_they_agree_on": 3, "shifts_whose_sign_they_disagree_on": 0, "other_shifts_within_0.1_eV_of_zero_in_one_or_more": 1, "their_mean_span": "0.10 eV, or 14% of the shifts' mean size"}, "clean_face's_top_atoms'_binding_energies_in_r²SCAN_eV": ["Ga bonded to 3 O, 0.4 Å deep: 1123.61", "Ga bonded to 4 O, 0.4 Å deep: 1123.31", "Ga bonded to 6 O, 1.5 Å deep: 1123.10", "Ga bonded to 4 O, 1.5 Å deep: 1122.93"], "structure": {"about": "In Å, with z along the outward normal. The atoms with lines are numbered, and the rest of the species and the slab's nearest atoms follow.", "cell_ang": [[11.595, 0.0, 0.0], [-2.913, 11.854, 0.0], [0.0, 0.0, 23.0]], "atoms": ["N1 0.00 0.00 0.00", "C2 -1.17 -0.50 0.68", "C3 -1.05 -1.58 1.54", "Ga4 -0.01 1.26 -1.58", "C -2.43 0.05 0.41", "C -3.56 -0.51 1.02", "C -3.44 -1.61 1.86", "C -2.18 -2.13 2.12", "H 0.52 -0.82 -0.44", "H 0.64 0.43 0.66", "H -2.53 0.97 -0.17", "H -4.54 -0.09 0.80", "H -4.32 -2.06 2.30", "H -2.08 -3.00 2.77", "H -0.07 -2.02 1.71", "O 1.25 -1.88 -1.45", "O 1.58 2.02 -1.48", "O -1.49 2.33 -1.53", "O -0.10 0.08 -3.03", "O -4.15 1.97 -1.46", "Ga -2.90 -1.25 -1.63", "O -1.38 -2.26 -1.55", "Ga 0.10 -1.85 -2.98", "Ga 2.90 -1.53 -1.93", "O -4.49 -1.95 -1.48", "Ga -2.99 1.93 -2.94", "O -2.77 -0.01 -3.00", "Ga -0.01 1.06 -4.61", "Ga 2.71 1.90 -2.90", "O -0.07 4.00 -3.24", "Ga -1.37 4.15 -1.90", "Ga -5.77 1.54 -1.89", "O 1.62 1.89 -4.52", "O -1.57 2.10 -4.59"]}, "run_times": ["the ground state of a slab in VASP, in PBEsol and then r²SCAN and then HSE06, with its answer to a field (134 atoms): 2,806 s on 16 vCPUs (AMD EPYC).", "a core hole of a slab in VASP, in PBEsol and then r²SCAN and then HSE06, 4 runs (134 atoms): 1,823 to 2,867 s each on 16 vCPUs (AMD EPYC, Intel Xeon)."]}